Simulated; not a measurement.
{"formula": "Ca3Ni2Sn4", "space_group": "C2/m", "property": "optical response and colour of a metal", "method": {"name": "r²SCAN", "program": "dft", "known_error": "In our tests on 21 metals, its reflectance near 633 nm missed the measured one by 4 percentage points in the median, but by 19 to 28 in copper, TiN and AuAl₂, and in an earlier test by 38 in VN."}, "notes": ["The spectrum is that of independent particles, without local fields or spin–orbit coupling. The free electrons' damping isn't calculated, but taken as 0.1 eV. The transitions between bands are smeared by 0.1 eV, and their lifetimes, which would smooth peaks and dips, are left out.", "A reflectance is a flat surface's at normal incidence, and the colour is that of its mirror reflection in daylight. They and ε are means over polarisations. The film is free-standing and has that mean ε, and the sunlight is AM1.5G. The sphere is far smaller than the wavelength, and a value for a range is a mean over photon energy. The dip is the lowest clear local minimum from 390 to 750 nm, and its place is only rough.", "The lowest plasmon is taken as the first energy at which ε₁ rises through zero with an ε₂ under 2, or under 5 if that zero is sharp. The strongest peak of energy loss can lie far higher. Over 8 eV ε₁ often grazes zero, so the plasmon can be many eV wide, and another zero could have counted. Its energy hasn't been tested against measurement."], "structure": {"cell": {"a": 11.208, "b": 4.57, "c": 8.668, "beta": 105.23}, "sites": [["Ca", "2a", 0, 0, 0], ["Ca", "4i", 0.3832, 0, 0.3113], ["Ni", "4i", 0.313, 0, 0.6347], ["Sn", "4i", 0.1078, 0, 0.4091], ["Sn", "4i", 0.2882, 0, 0.9147]], "relaxed_in": "r²SCAN", "starting_structure": "a calculated one from the Alexandria database"}, "values": {"unscreened_plasma_energy_of_free_electrons_eV": 3.3, "least_unscreened_plasma_energy_over_polarisations_eV": 2.0, "polarisation_of_plasmon_and_onset": "in the direction in which the crystal conducts best", "lowest_plasmon_eV": 13.08, "interband_onset_eV": null, "reflectance_percent": {"450 nm": 48, "550 nm": 43, "633 nm": 50, "650 nm": 49}, "permittivity_at_633_nm": {"ε1": 1.5, "ε2": 17}, "dip_in_reflectance": {"wavelength_nm": 530, "reflectance_percent": 42}, "interband_ε2": {"0.5 eV": 34, "0.75 eV": 26, "1 eV": 21, "1.25 eV": 19, "1.5 eV": 18, "2 eV": 17, "3 eV": 13, "5 eV": 7.0}, "colour_CIELAB": {"L*": 73, "a*": 6, "b*": -3, "C*": 7}, "sunlight_absorbed_by_an_opaque_piece_percent": 49, "daylight_through_a_10_nm_film_percent": 32, "width_of_hyperbolic_range_eV": 0.0, "absorption_of_a_small_sphere_in_water_um2_per_um3": {"400 to 700 nm": 16, "700 to 1350 nm": 6.7}, "mean_interband_ε2_from_800_to_2500_nm": 23}, "ground_state": {"method": "r²SCAN", "program": "dft", "energy_above_hull_meV_per_atom": 20, "magnetic_order": "none"}, "notes_on_the_results": {"notes": ["The free electrons' plasma energy is 3.30 eV (4.0 along b, 3.6 at 25° from a and 2.0 at 41° from c). The plasmon is given for light polarised in the direction in which the crystal conducts best. That polarisation's ε₁ first rises through zero at 1.25 eV, but with an ε₂ of 20 that is too damped to count as a plasmon. The lowest zero that is sharp, or has little loss, is the plasmon at 13.08 eV.", "For light polarised in the direction in which the crystal conducts best, the ε₂ of the transitions between bands is already over 1 at 0.3 eV, the lowest energy that is looked at, so no onset is given. A clear window, in which it stays under 1 just above the plasmon, is looked for only where the plasmon lies under 5 eV.", "At 633 nm, by axis, ε is −2.3 + 19i at 30° from c, 2.1 + 15i along b and 4.7 + 17i at 46° from a. Depending on the polarisation, the reflectance runs from 47 to 55%, a contrast of 8 points.", "The absorption of a small sphere of it in water has no strong, clear peak between 0.5 and 5 eV, but rises to 73 μm² per μm³ by 5 eV. The sphere's plasmon needs ε₁ near −3.5 and a small ε₂.", "From 2.48 eV to 4.56 eV, ε₁ is negative for one polarisation and positive for another, and that is the widest of several such stretches. But to count as hyperbolic it has to be larger in size than ε₂ in both, and no such range is 0.05 eV wide. Within that stretch it comes nearest at 3.84 eV, where ε is −2.4 + 9.0i at 25° from c and 1.9 + 8.6i at 40° from a."]}, "run_times": {"this_property": ["r²SCAN single point with independent-particle optics (9 atoms, 300 k-points, 147 bands, k·p interpolation between the k-points): 2.9 min on 4 vCPUs (AMD EPYC)."]}}